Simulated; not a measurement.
{"formula": "Sc3CSe2", "space_group": "C2/m", "property": "optical response and colour of a metal", "method": {"name": "r²SCAN", "program": "dft", "known_error": "In our tests on 21 metals, its reflectance near 633 nm missed the measured one by 4 percentage points in the median, but by 19 to 28 in copper, TiN and AuAl₂, and in an earlier test by 38 in VN."}, "notes": ["The spectrum is that of independent particles, without local fields or spin–orbit coupling. The free electrons' damping isn't calculated, but taken as 0.1 eV. The transitions between bands are smeared by 0.1 eV, and their lifetimes, which would smooth peaks and dips, are left out.", "A reflectance is a flat surface's at normal incidence, and the colour is that of its mirror reflection in daylight. They and ε are means over polarisations. The film is free-standing and has that mean ε, and the sunlight is AM1.5G. The sphere is far smaller than the wavelength, and a value for a range is a mean over photon energy.", "The lowest plasmon is taken as the first energy at which ε₁ rises through zero with an ε₂ under 2, or under 5 if that zero is sharp. The strongest peak of energy loss can lie far higher."], "structure": {"cell": {"a": 6.3, "b": 10.901, "c": 6.53, "beta": 108.9}, "sites": [["Sc", "4i", 0.2999, 0, 0.7948], ["Sc", "8j", 0.2454, 0.3154, 0.7913], ["C", "4g", 0, 0.3326, 0], ["Se", "2a", 0, 0, 0], ["Se", "2d", 0, 0.5, 0.5], ["Se", "4h", 0, 0.1587, 0.5]], "relaxed_in": "r²SCAN", "starting_structure": "a guess, made by putting other elements into another crystal's structure, and relaxing or resizing it with learned potentials"}, "values": {"unscreened_plasma_energy_of_free_electrons_eV": 3.33, "least_unscreened_plasma_energy_over_polarisations_eV": 2.41, "polarisation_of_plasmon_and_onset": "in the direction in which the crystal conducts best", "lowest_plasmon_eV": 1.24, "interband_onset_eV": null, "width_of_clear_window_above_plasmon_eV": 0.0, "reflectance_percent": {"450 nm": 34, "550 nm": 35, "633 nm": 27, "650 nm": 26}, "permittivity_at_633_nm": {"ε1": 9.5, "ε2": 2.8}, "interband_ε2": {"0.5 eV": 3.4, "0.75 eV": 1.1, "1 eV": 0.81, "1.25 eV": 1.3, "1.5 eV": 2.0, "2 eV": 2.8, "3 eV": 7.8, "5 eV": 11}, "colour_CIELAB": {"L*": 64, "a*": -7, "b*": -1, "C*": 7}, "sunlight_absorbed_by_an_opaque_piece_percent": 65, "daylight_through_a_10_nm_film_percent": 48, "width_of_hyperbolic_range_eV": 0.28, "absorption_of_a_small_sphere_in_water_um2_per_um3": {"400 to 700 nm": 8.9, "700 to 1350 nm": 11}, "mean_interband_ε2_from_800_to_2500_nm": 1.4}, "ground_state": {"method": "r²SCAN", "program": "dft", "energy_above_hull_meV_per_atom": 0, "magnetic_order": "none"}, "notes_on_the_results": {"notes": ["The free electrons' plasma energy is 3.33 eV (3.8 along b, 3.7 along a and 2.4 perpendicular to the ab plane). The plasmon is given for light polarised in the direction in which the crystal conducts best. With the transitions between bands, the lowest plasmon lies at 1.24 eV, where that polarisation's ε₁ rises through zero and ε₂, with the free electrons' part, is 1.9.", "Up to 8 eV, the mean ε₂ of the transitions between bands has a local peak of 11 at 5.1 eV. For light polarised in the direction in which the crystal conducts best, the ε₂ of the transitions between bands is already over 1 at 0.3 eV, the lowest energy that is looked at, so no onset is given. It is over 1 at the plasmon, so no clear window, in which it would stay under 1, opens there.", "At 633 nm, depending on the polarisation, the reflectance runs from 25 to 31%, a contrast of 6 points.", "Between 0.5 and 5 eV, a small sphere of it in water absorbs with its most prominent peak at 1.07 eV, where its cross-section for each volume is 36 μm² per μm³ and ε is −3.3 + 2.0i for the polarisation that absorbs most. The sphere's plasmon needs ε₁ near −3.5 and a small ε₂.", "From 0.85 eV to 1.13 eV the crystal is hyperbolic: ε₁ is negative for one polarisation and positive for another, and in both larger in size than ε₂. The loss matters least at 0.93 eV, where ε is −8.1 + 2.6i along a and 3.5 + 1.1i perpendicular to the ab plane. Its lower end is set by the positive ε₁, and just beyond it ε is 1.2 + 1.4i perpendicular to the ab plane. Its upper end is set by the negative ε₁, and just beyond it ε is −1.9 + 2.1i along b."]}, "run_times": {"this_property": ["r²SCAN single point with independent-particle optics (12 atoms, 288 k-points, 93 empty bands, k·p interpolation between the k-points): 24 min on 16 vCPUs (AMD EPYC)."]}}